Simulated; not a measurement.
{"formula": "Ge3Sb4O12", "space_group": "I-43d", "property": "surface energy and band edges", "of": {"face": "(3 1 0)", "terminations": ["Sb (out of SbO2), with O (out of SbO2) at 0.42 Å, half a plane of O at 0.96 Å, half a plane of O at 1.25 Å, GeO (out of Ge2Sb2O) at 1.41 Å, O at 1.53 Å, Sb at 1.67 Å, O at 1.75 Å, Ge at 1.85 Å, O at 1.95 Å, O at 2.17 Å, Ge2Sb2 (out of Ge2Sb2O) at 2.29 Å, half a plane of O at 2.41 Å and O at 2.57 Å beneath it as cut", "half a plane of O, with O (out of Ge2Sb2O) at 0.13 Å, Sb at 0.42 Å, GeSb2 (out of Ge2Sb2O) at 1.06 Å, half a plane of O at 1.16 Å, O at 1.32 Å, half a plane of O at 1.43 Å, O at 1.70 Å, SbO (out of SbO2) at 2.06 Å, O at 2.17 Å, Ge at 2.27 Å, O at 2.37 Å, 2 O (out of SbO2) at 2.51 Å and O at 2.85 Å beneath it as cut"]}, "method": {"name": "r²SCAN on a slab", "program": "dft"}, "notes": ["The cut isn't flat, but goes round some atoms.", "The slab's two sides differ, so its energy and stress are their means, and any pair of numbers is in the order of the terminations.", "The slab is bare and stoichiometric. A learned potential (PET-OMat) chose its cut.", "The values leave out spin–orbit coupling.", "The remaining notes are on the crystal's structure and ground state.", "The gap in r²SCAN is typically 20 to 30% too narrow, by our tests."], "caution": "Some of these results are doubtful; see the notes after them.", "values": {"mean_surface_energy_J_per_m2": null, "ionisation_energy_eV": null, "electron_affinity_eV": null}, "structure": {"cell": {"a": 10.553}, "sites": [["Ge", "12a", 0.375, 0, 0.25], ["Sb", "16c", 0.0979, 0.0979, 0.0979], ["O", "48e", 0.0337, 0.1189, 0.6786]], "relaxed_in": "r²SCAN", "starting_structure": "a calculated one from the Materials Project", "slab": {"atoms": 228, "thickness_A": 20.0, "surface_cell": {"a": 10.55, "b": 17.5, "gamma": 107.5}}}, "ground_state": {"method": "r²SCAN", "program": "dft", "energy_above_hull_meV_per_atom": 8, "magnetic_order": "none"}, "notes_on_the_results": {"notes": ["As cut, the slab has an electric field inside, from a polar cut or from charge that passes between its sides, and it wasn't relaxed. Another termination of this face needn't have one. Such a field tilts a slab's levels, and makes its energy depend on its thickness. So its figures are unreliable, and none is given as a value.", "The cut breaks 4.0 Sb–O (2.01 Å) and 1.1 Ge–O (1.75 Å) bonds per nm², besides 10.8 Sb–O (2.73 Å) contacts, for the two new faces together."], "on_the_method": {"known_error": "None applies, since it gives no value."}}, "run_times": {"this_property": ["The learned potential PET-OMat, first guess at the structure, which DFT may not use (38 atoms): 11 s on 4 vCPUs (AMD EPYC).", "The learned potential PET-OMat, screening and relaxations of candidate slabs, 6 runs: from 12 s (at most 128 atoms) to 10 min (at most 200 atoms, 5 faces) on 16 vCPUs, summing to 28 min.", "r²SCAN relaxation in a fixed cell (76 atoms, 4 k-points, cell with vacuum, 7 steps): 2.9 min on 4 vCPUs (Intel Xeon 6975P-C).", "r²SCAN single point (76 atoms, 9 k-points, cell with vacuum): 58 s on 16 vCPUs (AMD EPYC).", "r²SCAN single point (38 atoms, 36 k-points): 53 s on 4 vCPUs (AMD EPYC).", "r²SCAN relaxation in a fixed cell, 3 runs (4 k-points, cell with vacuum): from 93 s (114 atoms, 8 steps) to 2.5 min (76 atoms, 11 steps) on 16 vCPUs, summing to 6.0 min.", "r²SCAN single point, 13 runs: from 23 s (76 atoms, 4 k-points, cell with vacuum) to 26 min (190 atoms, 24 k-points, cell with vacuum) on 16 vCPUs, summing to 73 min.", "r²SCAN single point, 3 runs (38 atoms): from 55 s (32 k-points) to 66 s (36 k-points) on 4 vCPUs (Intel Xeon), summing to 3.1 min.", "r²SCAN single point, 2 runs (228 atoms, 24 k-points, cell with vacuum): 22 to 29 min each on 32 vCPUs (Intel Xeon).", "r²SCAN single point with band energies, 2 runs (114 atoms, cell with vacuum): 2.6 min (4 k-points, bands at 12 k-points) and 3.7 min (9 k-points, bands at 14 k-points) on 16 vCPUs (Intel Xeon).", "r²SCAN single point with band energies, 2 runs (38 atoms, bands at 1 k-point): 22 s (2×2×2 k-mesh) and 35 s (3×3×3 k-mesh) on 4 vCPUs (Intel Xeon).", "HSE06 single point with band energies (38 atoms, 2×2×2 k-mesh, bands at 2 k-points): 95 s on 16 vCPUs (Intel Xeon).", "HSE06 single point, 2 runs (76 atoms, 4 k-points, cell with vacuum): 3.8 to 7.3 min each on 16 vCPUs (Intel Xeon).", "Together these used 62 vCPU-hours.", "These runs were for 6 cuts of its faces together."]}}